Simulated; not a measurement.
{"formula": "Au8In2Al", "space_group": "Immm", "property": "plasma frequency and Fermi velocity", "method": {"name": "r²SCAN", "program": "The DFT code and BoltzTraP2 26.3.1", "known_error": "In our tests on 28 metals, its plasma frequencies missed the measured ones by 13% in the median and were mostly too high, most of all in the magnets Fe and FeSn, at 1.7 and 2.6 times the measured."}, "notes": ["BoltzTraP2 interpolated the bands from 3112 irreducible k-points. The sums over the Fermi surface are at 300 K, without spin–orbit coupling. The plasma frequency is Drude's, unscreened. All electrons are taken to have one mean free path λ, which isn't calculated. Correlations that make electrons heavier are left out."], "caution": "The crystal's structure or ground state is in some doubt; see the notes after the results.", "values": {"plasma_frequency_eV": 6.66, "rms_fermi_velocity_1e5_m_per_s": 10.7, "resistivity_times_mean_free_path_1e-16_ohm_m2": 12.5, "lowest_plasma_frequency_eV": 5.66, "highest_plasma_frequency_eV": 7.53, "resistivity_times_mean_free_path_along_best_axis_1e-16_ohm_m2": 10.3, "resistivity_times_mean_free_path_along_worst_axis_1e-16_ohm_m2": 16.0}, "structure": {"cell": {"a": 4.501, "b": 6.744, "c": 13.467}, "sites": [["Au", "4g", 0, 0.2352, 0], ["Au", "4i", 0, 0, 0.1859], ["Au", "8l", 0, 0.2346, 0.3658], ["In", "4j", 0.5, 0, 0.3238], ["Al", "2b", 0, 0.5, 0.5]], "relaxed_in": "r²SCAN", "starting_structure": "a calculated one from the Alexandria database"}, "ground_state": {"method": "r²SCAN", "program": "dft", "energy_above_hull_meV_per_atom": 18, "magnetic_order": "none"}, "notes_on_the_results": {"notes": ["The plasma frequency is 7.53 eV along a, 6.65 along b and 5.66 along c, with a root mean square of 6.66. On their own k-mesh, these sums have 0.27 states per eV and atom at the Fermi level.", "The resistivity times λ is 10.3 × 10⁻¹⁶ Ω m² along a, 12.3 along b and 16.0 along c, with a harmonic mean of 12.5.", "The remaining notes are on the crystal's structure and ground state.", "Started from a learned potential's guess instead, DFT relaxes the crystal into another form, with space group Immm and 18.91 Å³ per atom, which is 5 meV per atom lower."]}, "run_times": {"this_property": ["r²SCAN single point with band energies, 13 runs (11 atoms, 192 k-points): from 8 s (bands at 66 k-points) to 33 s (bands at 778 k-points) on 16 vCPUs (AMD EPYC), summing to 5.6 min.", "BoltzTraP2, band interpolation and Boltzmann transport, 5 runs (11 atoms, 6 bands): from 9 s (66 irreducible k-points) to 70 s (3,112 irreducible k-points) on 4 vCPUs (AMD EPYC), summing to 1.9 min.", "Together these used 97 vCPU-minutes."]}}